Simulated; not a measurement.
{"formula": "C10H10S8", "space_group": "P-1", "property": "band gap", "method": {"name": "HSE06, without phonons or spin–orbit coupling, but for the values that name the coupling", "program": "dft", "known_error": ""}, "notes": ["HSE06's band edges were sought on its k-mesh, at points where the ground state's bands lie at or near their edges, and where its own levels pointed to a narrower gap. So a place that symmetry doesn't fix is usually taken from those bands, and is only rough.", "Coordinates of k are in the reciprocal axes of the conventional cell."], "values": {"band_gap_eV": 2.63, "gap_type": "indirect", "valence_top_at": "near k = (−0.24, 0.24, 0.43)", "conduction_bottom_at": "zone-boundary point k = (0, 0, 0.5)", "least_direct_gap_eV": 2.66, "least_direct_gap_at": "near k = (−0.19, 0.19, 0.42)", "band_gap_with_spin_orbit_eV": 2.63}, "structure": {"cell": {"a": 7.623, "b": 8.104, "c": 12.983, "alpha": 106.35, "beta": 98.98, "gamma": 98.73}, "sites": [["C", "2i", 0.0489, 0.3157, 0.3114], ["C", "2i", 0.0582, 0.0687, 0.9016], ["C", "2i", 0.0971, 0.7609, 0.6592], ["C", "2i", 0.1124, 0.296, 0.5381], ["C", "2i", 0.2285, 0.6696, 0.8233], ["C", "2i", 0.2816, 0.2811, 0.4923], ["C", "2i", 0.3319, 0.6843, 0.9216], ["C", "2i", 0.3438, 0.8366, 0.3177], ["C", "2i", 0.4026, 0.2386, 0.9104], ["C", "2i", 0.448, 0.6991, 0.1227], ["H", "2i", 0.0782, 0.9814, 0.1495], ["H", "2i", 0.0503, 0.1601, 0.9796], ["H", "2i", 0.0861, 0.4285, 0.5561], ["H", "2i", 0.1167, 0.9589, 0.913], ["H", "2i", 0.1277, 0.2601, 0.6135], ["H", "2i", 0.2026, 0.8118, 0.2751], ["H", "2i", 0.3088, 0.1494, 0.4801], ["H", "2i", 0.3461, 0.8269, 0.4], ["H", "2i", 0.3973, 0.377, 0.5495], ["H", "2i", 0.4161, 0.9657, 0.3215], ["S", "2i", 0.0046, 0.425, 0.2132], ["S", "2i", 0.0875, 0.856, 0.5545], ["S", "2i", 0.1868, 0.1811, 0.8271], ["S", "2i", 0.2445, 0.6174, 0.0234], ["S", "2i", 0.2774, 0.3304, 0.3625], ["S", "2i", 0.3114, 0.7385, 0.7203], ["S", "2i", 0.4321, 0.2378, 0.0467], ["S", "2i", 0.4559, 0.6673, 0.25]], "relaxed_in": "r²SCAN+rVV10", "starting_structure": "a measured one from the Crystallography Open Database"}, "ground_state": {"method": "r²SCAN+rVV10", "program": "dft", "energy_above_hull_meV_per_atom": 207, "band_gap_eV": 1.84, "magnetic_order": "none"}, "notes_on_the_results": {"notes": ["At their nearest, the two edges' k-points lie 0.25 Å⁻¹ apart.", "Spin–orbit coupling doesn't change the gap in r²SCAN on this structure, and so is taken not to change HSE06's.", "The remaining notes are on the crystal's structure and ground state.", "Its volume ends 6% smaller than in the measured structure from which it began. The calculation leaves out thermal and zero-point expansion."]}, "run_times": {"this_property": ["HSE06 single point with band energies (56 atoms, 12 k-points, bands at 9 k-points): 72 s on 32 vCPUs (Intel Xeon).", "r²SCAN single point, 2 runs (56 atoms): 18 s (18 k-points) and 46 s (72 k-points) on 16 vCPUs (Intel Xeon).", "r²SCAN single point with band energies, 2 runs (56 atoms, 18 k-points): 29 s (bands at 89 k-points) and 67 s (bands at 93 k-points) on 16 vCPUs (Intel Xeon).", "r²SCAN+SOC single point with band energies (56 atoms, 18 k-points, with a search for the band edges over many further k-points): 21 s on 16 vCPUs (AMD EPYC).", "Together these used 87 vCPU-minutes.", "Of these, the runs added for a study of the band edges with spin–orbit coupling (methods run: r²SCAN, r²SCAN+SOC) used 48 vCPU-minutes.", "A calculation may also rest on runs that weren't added for it."]}}